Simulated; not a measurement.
{"formula": "Ca3RuN3", "space_group": "Cmcm", "property": "orbital make-up of the electronic states", "method": {"name": "r²SCAN, with Löwdin's projections of the states", "program": "our DFT code", "known_error": "In our tests on 61 crystals, our DFT code and VASP agreed within 0.05 eV on a centre and 1 point on a share nine times in ten, but another choice of orbitals often changes a share by 10 to 60% of itself, and typically moves a centre by 0.1 eV, or by 0.3 for an early metal's d and 0.7 for a metal's p."}, "notes": ["Our DFT code projects the states on free atoms' orbitals, made orthogonal by Löwdin's method, and our own script averages over energy, so counts and shares are approximate.", "A shell's centre is the mean energy of the middle 80% of its filled states, over all its element's atoms, and its marks are the means around their 10% and 90% points. Its count includes its share of the bonds, so a formally empty shell has one too.", "What a shell has below the lowest energy that is counted, as in the 2s bands of N, O and F, is left out, so its count can be short.", "Energies are from the valence-band top, and states are counted down to −12 eV. A shell may have gaps between its marks, so its centre is a mean and needn't be a level. Weight in a distant band can pull a mark far out, and the centre too.", "The shares of the highest filled and the lowest empty state are means over any states that are degenerate with them. Those within 0.3 eV can differ, since a flatter band nearby can outweigh that state.", "The rest of the states lies in shells that aren't named, such as most elements' outer s, or in no orbital, as between the atoms. Most metals' empty p shells aren't projected on, so their neighbours' counts and shares take in part of that weight.", "The empty d shell of Ca is projected on for the shares, and not for the counts.", "The d shell of Ca is wide enough to take in part of the neighbours' states, so its weight in the filled states can be too high.", "The remaining notes are on the crystal's structure and ground state.", "r²SCAN can choose the wrong magnetic order, or give one to a crystal that really has none."], "caution": "The crystal's structure or ground state is in some doubt; see the notes after the results.", "values": {"filled_shells": {"Ru 4d": {"electrons_per_atom": 6.6, "centre_eV": -3.88, "lower_mark_eV": -5.9, "upper_mark_eV": -0.7}, "N 2p": {"electrons_per_atom": 4.5, "centre_eV": -3.85, "lower_mark_eV": -5.7, "upper_mark_eV": -1.9}}, "shares_within_0.3_eV_of_the_valence_band_top_percent": {"N 2p": 46, "Ru 4d": 42, "Ca 3d": 9, "the rest": 2}, "shares_within_0.3_eV_of_the_conduction_band_bottom_percent": {"Ca 3d": 37, "Ru 4d": 30, "N 2p": 22, "the rest": 12}, "shares_of_the_highest_filled_state_percent": {"N 2p": 52, "Ru 4d": 43, "Ca 3d": 3, "the rest": 2}, "shares_of_the_lowest_empty_state_percent": {"Ca 3d": 52, "N 2p": 22, "Ru 4d": 20, "the rest": 6}}, "structure": {"cell": {"a": 8.51, "b": 10.323, "c": 4.983}, "sites": [["Ca", "4c", 0, 0.1058, 0.25], ["Ca", "8g", 0.2157, 0.3831, 0.25], ["Ru", "4c", 0, 0.6907, 0.25], ["N", "4c", 0, 0.8779, 0.25], ["N", "8g", 0.2031, 0.6232, 0.25]], "relaxed_in": "r²SCAN", "starting_structure": "a calculated one from the Alexandria database"}, "ground_state": {"method": "r²SCAN", "program": "our DFT code", "energy_above_hull_meV_per_atom": 0, "magnetic_order": "antiferromagnetic"}, "notes_on_the_results": {"notes": ["The remaining notes are on the crystal's structure and ground state.", "Learned potentials relaxed some other structures of this formula and put them higher, and DFT didn't calculate them, so one may still be lower.", "Calculated moments can open a gap as narrow as this crystal's in one that is really a metal, as r²SCAN's do in TaSe₂, though a real gap may also be wider.", "The ground state leaves out spin–orbit coupling, which is strong on Ru, and can change or remove the moments, and with them the order and any gap."]}, "run_times": {"this_property": ["Our DFT code, r²SCAN single point with density of states, 2 runs (14 atoms, 252 k-points, 891-point k-mesh for the density of states, spin-polarised): 88 s to 1.8 min each on 16 vCPUs (AMD EPYC).", "Of these, the runs added for the analysis of the shells (methods run: r²SCAN) used 23 vCPU-minutes.", "Of these, the runs added for the analysis of the band edges (methods run: r²SCAN) used 28 vCPU-minutes.", "A calculation may also rest on runs that weren't added for it."]}}